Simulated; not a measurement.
{"formula": "CaNiP2O7", "space_group": "P-1", "property": "lattice thermal conductivity", "of": {"temperature_K": 300}, "method": {"name": "the phonons' Boltzmann equation with three-phonon, four-phonon and isotope scattering but none by spins, and wave-like tunnelling between branches, on forces from r²SCAN+U", "program": "The DFT code, phono3py 4.13 and FourPhonon 1.3, with our own scripts for the force constants", "known_error": "In our test of r²SCAN near 300 K on 44 crystals that are bonded in three dimensions, it lay typically 13% above single crystals' measured values and 50% above polycrystals', and one in ten was off by a factor of 2. None of those was a metal or a magnet, or held hydrogen."}, "notes": ["The conductivity is a mean over directions, for the perfect lattice as it is at 0 K, whether or not that survives to this temperature.", "The force constants were fitted to the forces in 70 randomly displaced supercells, with Born charges found by perturbation theory with PBEsol+U, on the crystal as relaxed in that, with a U of 6.2 eV on Ni.", "The forces are those of the antiferromagnetic state that was calculated, at 0 K. Heat that the spins carry is left out, and so is their scattering of phonons. That scattering would lower the lattice's part, above all where the spins are disordered. In our test at 300 K, MnF₂, MnO and MnTe, and NiO and Fe₂O₃ with a U, came out at 0.7 to 1.4 times their measured conductivities, but Cr₂O₃ at 3.4 times.", "The strongest bonds set the cubic forces' share, which says little of a loosely held atom.", "The carriers' medians are weighted by the heat that each mode carries, and that of the free path needn't be the product of the other two. These medians follow whichever modes still carry the heat, so more scattering can raise them.", "Branches are counted from the lowest at each wavevector.", "The phonons' mesh has 343 wavevectors, and a listed mode's share of the heat is that of all its equivalent wavevectors together. The modes nearest Γ also stand for the longer waves that the mesh misses, so their shares, and those of the lowest frequencies, depend on the mesh.", "Tunnelling between branches is in the conductivity, and is left out of the shares of the heat and of the medians.", "The grains' walls are taken to scatter every phonon. The values by axis within one grain have the bulk crystal's tunnelling.", "An element's sites are numbered in the order in which the structure lists them.", "The heat capacity and the diffusivity too are the vibrations' alone.", "Wavevectors q are in the reciprocal axes of the conventional cell.", "The remaining notes are on the crystal's structure and ground state.", "In our tests on oxides of divalent Mn or Ni, the gap in r²SCAN with a U was mostly too narrow, by up to 1.8 eV.", "r²SCAN+U can choose the wrong magnetic order, or give one to a crystal that really has none."], "caution": "The crystal's structure or ground state is in some doubt; see the notes after the results.", "structure": {"cell": {"a": 6.498, "b": 6.474, "c": 6.453, "alpha": 80.73, "beta": 83.99, "gamma": 68.14}, "sites": [["Ca", "2i", 0.2562, 0.2799, 0.4102], ["Ni", "2i", 0.2179, 0.9071, 0.8596], ["P", "2i", 0.2396, 0.7896, 0.3663], ["P", "2i", 0.3409, 0.3603, 0.8889], ["O", "2i", 0.1259, 0.9612, 0.1814], ["O", "2i", 0.1092, 0.6504, 0.473], ["O", "2i", 0.1884, 0.596, 0.9135], ["O", "2i", 0.25, 0.2212, 0.783], ["O", "2i", 0.3156, 0.8988, 0.5229], ["O", "2i", 0.4522, 0.2296, 0.0914], ["O", "2i", 0.459, 0.6075, 0.2756]], "relaxed_in": "r²SCAN+U (U = 2.4 eV on Ni)", "starting_structure": "a calculated one from the Materials Project"}, "values": {"conductivity_W_per_m_K": 3.5, "conductivity_by_axis_W_per_m_K": {"a": 3.0, "b": 4.1, "c": 3.2}, "principal_conductivities_W_per_m_K": [2.8, 3.3, 4.3], "isotopically_pure_conductivity_W_per_m_K": 3.5, "conductivity_in_100_nm_grains_W_per_m_K": 2.7, "conductivity_by_axis_within_one_100_nm_grain_W_per_m_K": {"a": 2.3, "b": 3.2, "c": 2.6}, "frequency_below_which_heat_is_carried_in_100_nm_grains_cm-1": {"50%": 83, "90%": 243}, "percent_of_heat_by_the_lowest_three_branches_in_100_nm_grains": 61, "lattice_thermal_diffusivity_mm2_per_s": 1.5, "isochoric_heat_capacity_MJ_per_m3_K": 2.42, "heat_carriers": {"median_free_path_nm": 18, "median_speed_km_per_s": 3.3, "median_lifetime_ps": 5.1, "percent_of_heat_capacity_that_carries_half_the_heat": 0.79}, "frequency_below_which_heat_is_carried_cm-1": {"50%": 66, "90%": 213}, "percent_of_heat_by_frequency_cm-1": {"0 to 50": 30, "50 to 100": 39, "100 to 150": 14, "150 to 200": 6, "200 to 250": 4, "250 to 300": 2, "over 300": 5}, "percent_of_heat_by_branch": {"1": 21, "2": 31, "3": 18, "4": 4, "5": 3, "6": 3, "7 to 66": 20}, "modes_that_carry_the_most_heat": [{"branch": 2, "at": "q = (1/7, 0, 0)", "equivalent_wavevectors": 2, "frequency_cm-1": 29, "speed_km_per_s": 3.6, "lifetime_ps": 69, "percent_of_heat": 5.2}, {"branch": 1, "at": "q = (0, 1/7, 0)", "equivalent_wavevectors": 2, "frequency_cm-1": 25, "speed_km_per_s": 3.3, "lifetime_ps": 60, "percent_of_heat": 3.8}, {"branch": 2, "at": "q = (0, 0, 1/7)", "equivalent_wavevectors": 2, "frequency_cm-1": 26, "speed_km_per_s": 3.5, "lifetime_ps": 51, "percent_of_heat": 3.5}, {"branch": 2, "at": "q = (0, 1/7, 0)", "equivalent_wavevectors": 2, "frequency_cm-1": 31, "speed_km_per_s": 3.7, "lifetime_ps": 39, "percent_of_heat": 3.1}, {"branch": 3, "at": "q = (0, 1/7, 0)", "equivalent_wavevectors": 2, "frequency_cm-1": 55, "speed_km_per_s": 6.6, "lifetime_ps": 11, "percent_of_heat": 2.6}, {"branch": 3, "at": "q = (0, 0, 1/7)", "equivalent_wavevectors": 2, "frequency_cm-1": 52, "speed_km_per_s": 6.6, "lifetime_ps": 7.7, "percent_of_heat": 1.9}, {"branch": 3, "at": "q = (1/7, 1/7, 0)", "equivalent_wavevectors": 2, "frequency_cm-1": 57, "speed_km_per_s": 6.2, "lifetime_ps": 6.4, "percent_of_heat": 1.4}, {"branch": 3, "at": "q = (0, 1/7, 1/7)", "equivalent_wavevectors": 2, "frequency_cm-1": 66, "speed_km_per_s": 6.0, "lifetime_ps": 7.2, "percent_of_heat": 1.4}], "heat_capacity_weighted_anharmonic_linewidth_percent_of_frequency": 2.1, "cubic_forces_at_classical_thermal_displacements_percent_of_harmonic": 13, "four_phonon_percent_of_heat_carrying_phonons_scattering": 9, "tunnelling_percent_of_conductivity": 12}, "ground_state": {"method": "r²SCAN+U", "program": "dft", "energy_above_hull_meV_per_atom": 6, "magnetic_order": "antiferromagnetic"}, "notes_on_the_results": {"notes": ["The direction of the lowest principal value lies 35° from a.", "The conductivity would be 10% higher without four-phonon scattering, and unchanged in the relaxation-time approximation.", "Our own correction for the longest sound waves, which phono3py's mesh samples poorly, gives 14% of the conductivity.", "Tunnelling isn't calculated again for the mean values without four-phonon scattering, with one isotope of each element and in grains, but is held at 0.42 W/(m K).", "By the fitted force constants, the lowest optical mode at Γ is 96 cm⁻¹, with 56% of its kinetic energy on Ca and 27% on O; and the lowest mode of the waves that double the cell, at q = (0, 0, 1/2), is 52 cm⁻¹, with 39% of its kinetic energy on O (11% on O3), 22% on Ni, 21% on Ca and 18% on P (13% on P2).", "A separate calculation of its harmonic spectrum, by frozen waves, found no imaginary mode at its own wavevectors.", "The remaining notes are on the crystal's structure and ground state.", "The crystal's relaxation moved far from the starting structure."]}, "run_times": {"this_property": ["Drawing of randomly displaced supercells: 7 s on 4 vCPUs (AMD EPYC).", "r²SCAN+U single point, 74 runs (spin-polarised): from 27 s (132 atoms, 2 k-points) to 4.8 min (220 atoms, 6 k-points) on 16 vCPUs (AMD EPYC), summing to 96 min.", "PBEsol+U single point, 2 runs (44 atoms, spin-polarised): 23 s (24 k-points) and 34 s (90 k-points) on 16 vCPUs (AMD EPYC).", "PBEsol+U relaxation (44 atoms, 24 k-points, spin-polarised, 8 steps): 31 s on 16 vCPUs (AMD EPYC).", "PBEsol+U single point with band energies, 2 runs (44 atoms, 90 k-points, spin-polarised): 63 s (bands at 29 k-points) and 1.8 min (bands at 107 k-points) on 16 vCPUs (AMD EPYC).", "PBEsol+U DFPT permittivity and Born charges with their ground state (44 atoms, 24 k-points, spin-polarised): 12 min on 16 vCPUs (AMD EPYC).", "phono3py and FourPhonon, phonon Boltzmann transport with three-phonon scattering and randomly sampled four-phonon processes, after a fit of force constants to given forces (22 atoms, 343 three-phonon q-points): 29 min on 16 vCPUs (AMD EPYC).", "Together these used 38 vCPU-hours."]}}